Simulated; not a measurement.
{"material": "amorphous Ge₅Te₆₆Se₂₉", "family": "selector and phase-change alloys", "design": {"base": "Te", "second": "Se", "second_percent": 29, "third": "Ge", "third_percent": 5, "fourth": null, "fourth_percent": 0}, "nominal_atomic_percent": {"Ge": 5.0, "Se": 29.0, "Te": 66.0}, "method": "One cell of this glass. A learned potential (a NEP) made a melt of about 100 atoms at 1400 K. The DFT code then cooled it on r²SCAN+rVV10's own forces, from 1200 to 300 K at 14 K/ps under 0.3 GPa, at Γ, with large-core PAW datasets, a cutoff of 300 eV, a smearing of 0.15 eV, steps of 10 fs and a loose convergence of the electrons. It then relaxed the atoms and the volume at 0 K, with its usual datasets. One cell's values scatter about the glass's. The load was chosen to bring six trial glasses near their measured densities when a learned potential cooled them. So fast a quench leaves more disorder than a real glass has, and the composition may really crystallise or unmix. The DFT code calculated the cells in r²SCAN+rVV10 at Γ, without spin. A cell counts as relaxed if no force is over 0.15 eV/Å. A learned potential proposes how the ions follow a strain or a field, and directions in which it slides are pinned. That can leave one cell's modulus a fifth too high. The moduli are Voigt's averages, an upper bound. Neighbours are counted within 0.4 Å of the sum of their covalent radii but not across four-membered rings, and their means are over the atoms. The mean bond length averages each kind of bond's median. The formation energy is from the elements' crystals, in the same build and at the same cutoff but on their own k-meshes, with no correction. The electrons' responses are plain r²SCAN's. ε∞ and the Born charges are by perturbation theory, on a shifted 2×2×2 mesh. The spectrum is the DFT code's, of independent electrons on a 2×2×2 mesh, with the empty bands raised by HSE06's shift. Tauc's line is fitted where α is 100,000 to 400,000 per cm. The index is at 1550 nm, from that spectrum alone. The index leaves out the defects' absorption, below the Tauc gap or under 0.25 eV in r²SCAN. From that cut up to the foot of the range of Tauc's fit, or to 0.2 eV above the cut if that is higher, ε₂ is capped by a curve of Tauc's form, (1 − cut/E)², which is scaled to meet the spectrum there, so that ε₂ falls to zero with no step. That shape is a choice. The cut, and the share of ε₂ that the cap keeps, are the whole glass's. A nearly gapless cell's index can be a fifth from the others'. In plain r²SCAN this cell's gap is 0.28 eV at Γ, but 0.14 eV on the spectrum's mesh, so a gap at Γ overstates its band gap.", "check_against_measurements": "None of these values has been checked against measurements.", "atoms_in_the_cell": {"Ge": 5, "Se": 29, "Te": 66}, "density_g_per_cm3": 5.214, "youngs_modulus_gpa": null, "mean_coordination": 2.26, "mean_bond_length_angstrom": 2.651, "formation_energy_ev_per_atom": 0.065, "refractive_index": 3.906, "tauc_gap_ev": 0.71, "bulk_modulus_gpa": null, "shear_modulus_gpa": null, "hse06_gap_between_levels_at_gamma_ev": 0.399, "failures": ["It gave no response to a field. Its gap in r²SCAN is under 0.25 eV, at Γ or on a 2×2×2 mesh, which is too narrow for a response to a field."], "structure_relaxed_by_dft": {"cubic_cell_side_angstrom": 15.222, "positions_angstrom": {"Ge": [[0.448, 11.808, 1.599], [2.847, 11.025, 3.319], [8.775, 1.321, 5.844], [8.24, 3.028, 8.811], [4.483, 8.042, 2.715]], "Se": [[12.323, 5.548, 4.435], [6.046, 6.991, 4.217], [14.335, 9.84, 1.783], [10.352, 11.801, 4.679], [2.142, 9.43, 13.273], [4.571, 13.97, 9.262], [2.597, 10.966, 0.941], [14.806, 10.244, 6.856], [7.396, 4.92, 9.973], [7.39, 3.099, 6.616], [11.961, 8.611, 8.912], [9.67, 9.918, 11.605], [13.997, 0.5, 2.446], [5.392, 0.93, 0.434], [10.659, 3.026, 8.714], [1.059, 12.501, 3.833], [3.027, 13.755, 13.619], [1.991, 1.378, 11.447], [7.519, 1.198, 10.134], [14.896, 11.222, 10.398], [14.547, 13.399, 0.314], [5.523, 9.734, 1.432], [6.251, 11.45, 7.071], [13.693, 13.799, 5.689], [8.196, 7.985, 7.553], [9.217, 1.228, 14.991], [10.394, 6.393, 11.587], [8.105, 14.448, 6.652], [2.551, 8.75, 4.011]], "Te": [[3.933, 3.799, 8.061], [1.551, 5.285, 2.058], [11.586, 11.952, 8.735], [14.128, 4.154, 7.252], [3.973, 9.69, 9.811], [12.606, 5.077, 11.671], [8.968, 12.485, 1.187], [4.475, 1.9, 11.704], [1.304, 5.774, 11.435], [10.72, 14.408, 0.422], [3.528, 6.637, 0.742], [14.601, 3.754, 15.057], [1.129, 0.241, 13.618], [2.235, 7.144, 7.829], [12.671, 1.929, 14.474], [9.353, 4.591, 14.626], [7.118, 4.507, 0.99], [8.339, 9.015, 1.64], [10.252, 13.972, 12.039], [4.55, 3.273, 3.913], [12.086, 11.116, 1.431], [0.408, 14.333, 8.292], [3.014, 1.325, 7.365], [9.058, 14.43, 9.479], [12.337, 14.062, 3.503], [6.382, 6.321, 8.099], [4.36, 10.663, 12.96], [8.636, 1.267, 3.264], [2.484, 2.705, 2.172], [3.118, 5.127, 5.753], [0.078, 3.165, 9.587], [4.728, 0.571, 5.264], [11.164, 8.575, 2.102], [10.145, 6.604, 5.998], [3.739, 9.299, 7.016], [5.903, 11.882, 9.621], [14.603, 7.984, 8.059], [8.681, 11.936, 12.892], [6.366, 8.791, 13.412], [11.319, 6.045, 8.451], [4.181, 13.916, 0.666], [14.647, 12.273, 12.978], [0.079, 2.375, 5.454], [0.932, 8.731, 11.011], [4.349, 13.095, 6.307], [1.839, 12.596, 9.865], [5.24, 11.844, 3.866], [14.032, 0.711, 9.905], [14.255, 8.031, 13.095], [4.416, 3.962, 13.537], [11.086, 5.089, 2.192], [11.665, 14.249, 7.189], [9.746, 7.257, 13.916], [7.121, 0.54, 13.796], [11.25, 2.167, 6.333], [10.789, 10.036, 6.846], [7.875, 8.776, 4.361], [13.21, 2.7, 3.632], [13.178, 6.076, 0.488], [7.488, 8.767, 10.847], [12.698, 10.33, 13.098], [11.711, 2.49, 11.874], [8.385, 13.33, 4.035], [4.011, 6.042, 11.807], [8.297, 4.126, 3.451], [13.076, 9.819, 5.078]]}}, "electronic_dielectric_constant": null, "notes_on_the_results": {"why_null": "Values of youngs_modulus_gpa, bulk_modulus_gpa and shear_modulus_gpa that aren't known to be sound are left out."}, "run_times": ["melt and quench on a learned NEP in LAMMPS, and an anneal on PET-MAD-S 1.6, of which only 4 hot melts are used here, 6 runs (100 atoms): 612 to 1,375 s each on 4 vCPUs (AMD EPYC, Intel Xeon).", "r²SCAN+rVV10 dynamics in the DFT code, for one of a quench's four stages, 16 runs (100 atoms): 167 to 290 s each on one H100.", "r²SCAN+rVV10 relaxation, 4 runs (100 atoms): 210 to 866 s each on 8 vCPUs (Intel Xeon).", "r²SCAN optical spectrum and HSE06 levels in the DFT code, 4 runs (100 atoms): 338 to 988 s each on 16 vCPUs (Intel Xeon).", "r²SCAN+rVV10 elastic constants in the DFT code, with the ions' moves proposed by the learned potential PET-MAD-S 1.6, 4 runs (100 atoms): 216 to 552 s each on 16 vCPUs (AMD EPYC, Intel Xeon).", "r²SCAN response to a field in the DFT code, 3 runs (100 atoms): 27 to 47 s each on one H100.", "r²SCAN+rVV10 force constants in the DFT code, along moves proposed by the learned potential PET-MAD-S 1.6, 3 runs (100 atoms): 172 to 439 s each on 16 vCPUs (AMD EPYC, Intel Xeon)."]}